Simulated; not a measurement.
{"material": "amorphous SiO₂/largely crystalline HfO₂ with an oxide layer of 50% Rb and 50% Ta", "family": "dipole layers between amorphous silica and largely crystalline hafnia", "design": {"dopant": "Rb", "codopant": "Ta", "share": 50}, "added_cations_1e14_per_cm2": {"Rb": 3.63, "Ta": 3.63}, "method": "Learned potentials made this structure. NEP89 quenched the two films, and PET-MAD relaxed them, and then, with every mass set to 25 u, melted the middle of the stack at 5000 K, held it at 3200 K for 4.5 ps, cooled it to 1400 K in 9 ps and then to 100 K, and relaxed it. r²SCAN at 500 eV (PAW, Γ point, dipole correction) then relaxed it for up to 12 steps, towards 0.12 eV/Å. Atoms tagged 0 stayed where the potentials put them, and those tagged 2 moved as one body. The undoped stacks' and crystalline oxides' values were calculated beforehand in the DFT code, with the same PAW files. A threshold shift is the vacuum step of a blank, which is the same stack with a layer of HfO₂, less this stack's.", "check_against_measurements": "This method missed its check: for six elements, differences between mean shifts were 0.32 V off, where 0.25 was allowed and predicting no change gives 0.44. That supports a large change's direction, and not its size. The other quantities are unchecked. No measured shift was compared for Rb.", "limits": "There is no silicon channel, gate metal or fixed charge, and the layer was put at the interface by hand. The potentials have no explicit long-range electrostatics. PET-MAD's energies favour large dipoles more than r²SCAN's do, so it probably exaggerates differences between layers. The slab's free faces can set its gap. The melt's height is fixed by an assumed volume for each oxide, which the added thickness mostly repeats.", "note": "This is one small glass. Its step scatters from glass to glass by 0.6 to 1.2 V, depending on the layer, so only the mean of many is a prediction. A state's shares are as the DFT code divides it among the atoms, and another division would give other shares.", "zero_of_the_shifts": "The blank only adds HfO₂ to HfO₂, which should shift nothing, yet its vacuum step lies 0.26 ± 0.05 V from that of the stack with no layer, for an unknown cause. So the zero of these shifts is unsure by about that much, and those from the blank were mostly more negative than the measured ones.", "threshold_shift_of_all_cells_V": {"mean": -1.18, "standard_error": 0.084, "cells": 128, "mean_from_the_stack_with_no_layer": -0.916}, "r2SCAN": {"vacuum_step_hafnia_less_silica_eV": 1.058, "slab_gap_eV": 2.756, "highest_filled_state_shares": {"O": 0.92, "Si": 0.0, "Hf": 0.05, "Ta": 0.01, "Rb": 0.02}, "lowest_empty_state_shares": {"O": 0.71, "Si": 0.27, "Hf": 0.0, "Ta": 0.0, "Rb": 0.02}, "threshold_shift_V": -2.683, "largest_force_left_eV_per_angstrom": 0.078, "dopants": {"Rb": {"effective_coordination_number": 6.98, "oxygen_bond_angstrom": 2.935, "share_of_its_oxygens_on_Si": 0.52, "share_of_its_oxygens_on_Hf": 0.37}, "Ta": {"effective_coordination_number": 4.85, "oxygen_bond_angstrom": 1.932, "share_of_its_oxygens_on_Si": 0.22, "share_of_its_oxygens_on_Hf": 0.5}}, "Si_O_Si_bridges": 45, "oxygens_on_one_Si": 6, "O_O_bonds": 0}, "structure_from_the_learned_potentials": {"cell_angstrom": [10.5, 10.5, 30.0], "elements": "O Si O O O O O O O O O O O Si Si Si O O Si Si O O O O Si Si O Si Si O Si O Si O O O O Si O Si Si O O O Si O O O O O Si O O O O O O O Si O Si O Si O O Si Si Si Si O O O O Hf O O O Hf O O O Hf O O Hf O O Hf Hf O O Hf O O O O Hf O O O O Hf Hf O Hf O Hf Hf O Hf O O O Hf O O Hf O O Hf O O O Hf Hf O Hf O O O O Hf Hf O O Hf O O O O O Hf O O Ta Ta O O O Ta O O O O O O Rb Rb O O O Rb Ta Rb", "tags": "10011000111011110011001000001110011011000111110101101001111000011100110012112122211122112221111112212122222121121222112122112111221221122111222111111111111111111111", "positions_angstrom": [[7.06, 8.781, 12.442], [8.002, 7.991, 6.366], [7.133, 3.147, 7.737], [7.927, 6.422, 9.61], [2.813, 4.664, 13.683], [8.863, 3.274, 5.83], [6.727, 7.056, 5.98], [1.797, 2.548, 8.816], [1.121, 5.306, 15.604], [7.621, 6.241, 12.258], [3.246, 5.868, 11.416], [3.029, 1.208, 6.902], [9.534, 7.714, 13.107], [5.888, 9.904, 12.274], [0.044, 2.668, 12.279], [3.733, 5.84, 13.013], [7.755, 9.486, 5.705], [6.931, 1.698, 5.48], [6.604, 4.977, 12.155], [1.277, 0.214, 11.459], [6.109, 5.636, 8.112], [7.339, 0.576, 7.841], [0.181, 3.229, 10.731], [2.779, 5.827, 8.718], [5.842, 5.8, 6.525], [6.678, 1.872, 8.608], [9.803, 2.257, 8.285], [6.895, 0.259, 6.282], [3.798, 9.539, 10.04], [1.836, 2.76, 15.364], [1.513, 4.134, 14.564], [10.271, 7.116, 8.497], [10.006, 3.238, 6.967], [2.77, 0.091, 10.781], [7.124, 3.482, 12.51], [5.298, 10.439, 6.284], [6.175, 4.767, 10.596], [7.524, 2.067, 11.783], [10.113, 4.796, 7.412], [2.876, 5.554, 7.118], [8.895, 7.682, 9.156], [7.171, 2.038, 10.163], [9.083, 1.925, 12.237], [5.228, 9.731, 10.781], [8.286, 7.769, 12.092], [1.259, 1.568, 12.391], [8.03, 8.326, 7.951], [5.262, 5.214, 13.027], [1.516, 6.285, 6.533], [4.645, 9.873, 13.284], [0.123, 8.786, 13.758], [4.183, 9.732, 8.45], [6.609, 0.884, 12.401], [0.881, 2.665, 6.317], [4.234, 6.1, 6.395], [8.95, 8.334, 10.651], [0.785, 9.518, 12.396], [2.934, 8.16, 10.117], [3.492, 6.649, 9.997], [3.01, 3.944, 6.925], [10.464, 6.344, 7.074], [6.355, 4.455, 5.71], [4.367, 0.51, 7.488], [0.326, 3.762, 13.436], [0.353, 0.652, 10.153], [6.384, 6.016, 9.589], [2.219, 2.569, 7.236], [7.271, 3.165, 6.124], [0.361, 2.155, 9.508], [5.106, 6.969, 9.935], [9.401, 7.14, 6.067], [5.075, 1.674, 8.39], [7.925, 8.608, 17.002], [9.174, 10.065, 24.092], [7.365, 7.2, 20.851], [7.48, 9.917, 20.437], [5.674, 8.602, 22.698], [9.144, 5.815, 20.385], [2.174, 0.825, 22.512], [2.175, 3.35, 22.7], [7.425, 0.859, 24.467], [7.413, 8.488, 18.95], [1.723, 1.608, 18.652], [5.345, 4.573, 18.704], [7.423, 7.483, 22.988], [3.923, 6.11, 24.459], [5.716, 7.224, 18.808], [1.621, 7.122, 16.449], [2.175, 10.067, 24.093], [3.926, 8.917, 24.519], [9.172, 0.819, 22.509], [5.782, 0.617, 20.352], [0.465, 1.963, 20.892], [9.207, 2.043, 18.941], [8.233, 0.879, 16.545], [7.459, 1.889, 20.911], [7.542, 3.315, 18.725], [3.925, 0.859, 24.463], [2.175, 8.6, 22.701], [1.905, 6.859, 18.601], [5.675, 6.076, 22.507], [2.168, 5.757, 20.369], [3.924, 2.234, 22.992], [9.174, 3.345, 22.703], [5.674, 4.819, 24.088], [7.421, 3.669, 24.518], [3.923, 7.486, 22.99], [0.395, 3.232, 19.313], [7.423, 8.917, 24.515], [4.028, 8.567, 19.117], [0.207, 8.247, 17.086], [0.426, 3.666, 24.518], [9.135, 7.257, 19.025], [5.675, 10.068, 24.092], [9.176, 8.596, 22.7], [0.422, 6.107, 24.468], [9.156, 0.634, 20.382], [3.936, 4.706, 20.689], [9.178, 6.069, 22.507], [2.137, 0.487, 20.364], [2.169, 6.074, 22.509], [3.925, 3.669, 24.518], [0.442, 4.678, 20.747], [0.405, 8.442, 19.19], [0.424, 7.48, 22.993], [0.505, 7.202, 20.844], [5.684, 5.87, 20.35], [3.855, 7.267, 20.713], [0.425, 8.916, 24.52], [7.424, 6.11, 24.459], [5.765, 2.092, 18.974], [2.174, 4.818, 24.091], [7.423, 2.232, 22.993], [9.37, 9.846, 18.694], [2.221, 9.488, 18.867], [0.425, 2.231, 22.992], [5.674, 3.351, 22.698], [3.813, 2.023, 20.679], [0.416, 9.931, 20.662], [3.969, 9.989, 20.608], [5.677, 0.825, 22.511], [9.174, 4.817, 24.092], [0.422, 0.857, 24.464], [0.569, 0.524, 16.614], [4.033, 8.914, 14.944], [9.261, 9.962, 16.606], [5.629, 9.749, 18.737], [5.663, 8.803, 15.493], [3.676, 2.53, 17.389], [4.062, 3.276, 19.136], [1.316, 8.086, 14.595], [7.3, 3.841, 16.96], [9.697, 9.704, 14.687], [3.291, 0.09, 15.786], [7.384, 4.71, 20.298], [3.806, 7.202, 13.835], [5.887, 1.586, 15.82], [3.779, 2.846, 11.087], [3.418, 7.927, 16.591], [9.421, 4.534, 18.75], [2.237, 4.16, 18.943], [8.867, 5.92, 16.308], [2.193, 1.377, 16.666], [5.46, 5.82, 16.31]]}, "structure_after_r2SCAN": {"cell_angstrom": [10.5, 10.5, 30.0], "elements": "O Si O O O O O O O O O O O Si Si Si O O Si Si O O O O Si Si O Si Si O Si O Si O O O O Si O Si Si O O O Si O O O O O Si O O O O O O O Si O Si O Si O O Si Si Si Si O O O O Hf O O O Hf O O O Hf O O Hf O O Hf Hf O O Hf O O O O Hf O O O O Hf Hf O Hf O Hf Hf O Hf O O O Hf O O Hf O O Hf O O O Hf Hf O Hf O O O O Hf Hf O O Hf O O O O O Hf O O Ta Ta O O O Ta O O O O O O Rb Rb O O O Rb Ta Rb", "tags": "10011000111011110011001000001110011011000111110101101001111000011100110012112122211122112221111112212122222121121222112122112111221221122111222111111111111111111111", "positions_angstrom": [[7.068, 8.728, 12.437], [8.002, 7.991, 6.366], [7.133, 3.147, 7.737], [7.964, 6.383, 9.578], [2.78, 4.54, 13.538], [8.863, 3.274, 5.83], [6.727, 7.056, 5.98], [1.797, 2.548, 8.816], [1.055, 5.264, 15.38], [7.561, 6.192, 12.223], [3.231, 5.757, 11.331], [3.029, 1.208, 6.902], [9.603, 7.536, 12.949], [5.898, 9.836, 12.198], [0.007, 2.559, 12.216], [3.721, 5.708, 12.907], [7.755, 9.486, 5.705], [6.931, 1.698, 5.48], [6.614, 4.876, 12.105], [1.306, 0.149, 11.326], [6.109, 5.636, 8.112], [7.339, 0.576, 7.841], [0.122, 3.16, 10.69], [2.779, 5.827, 8.718], [5.842, 5.8, 6.525], [6.678, 1.872, 8.608], [9.803, 2.257, 8.285], [6.895, 0.259, 6.282], [3.854, 9.509, 10.031], [1.723, 2.664, 15.09], [1.439, 4.073, 14.387], [10.271, 7.116, 8.497], [10.006, 3.238, 6.967], [2.829, 0.089, 10.71], [7.192, 3.412, 12.479], [5.298, 10.439, 6.284], [6.245, 4.667, 10.531], [7.534, 1.982, 11.763], [10.113, 4.796, 7.412], [2.876, 5.554, 7.118], [8.895, 7.682, 9.156], [7.179, 2.001, 10.146], [9.083, 1.763, 12.169], [5.335, 9.682, 10.663], [8.273, 7.705, 12.06], [1.234, 1.467, 12.304], [8.03, 8.326, 7.951], [5.227, 5.02, 12.918], [1.516, 6.285, 6.533], [4.548, 9.8, 13.048], [0.194, 8.68, 13.488], [4.183, 9.732, 8.45], [6.573, 0.831, 12.358], [0.881, 2.665, 6.317], [4.234, 6.1, 6.395], [8.884, 8.352, 10.622], [0.822, 9.358, 12.1], [3.001, 8.129, 10.12], [3.524, 6.61, 9.988], [3.01, 3.944, 6.925], [10.464, 6.344, 7.074], [6.355, 4.455, 5.71], [4.367, 0.51, 7.488], [0.239, 3.735, 13.283], [0.396, 0.59, 10.023], [6.422, 5.965, 9.595], [2.219, 2.569, 7.236], [7.271, 3.165, 6.124], [0.371, 2.12, 9.477], [5.147, 6.902, 9.974], [9.401, 7.14, 6.067], [5.075, 1.674, 8.39], [7.869, 8.561, 16.54], [9.086, 10.036, 23.621], [7.274, 7.182, 20.374], [7.398, 9.899, 19.981], [5.586, 8.573, 22.228], [9.059, 5.799, 19.932], [2.086, 0.796, 22.041], [2.087, 3.321, 22.229], [7.337, 0.83, 23.997], [7.328, 8.467, 18.511], [1.621, 1.565, 18.264], [5.256, 4.561, 18.255], [7.335, 7.454, 22.517], [3.835, 6.081, 23.989], [5.65, 7.207, 18.345], [1.584, 7.075, 16.181], [2.087, 10.038, 23.622], [3.837, 8.888, 24.049], [9.084, 0.79, 22.038], [5.698, 0.588, 19.89], [0.361, 1.934, 20.427], [9.126, 2.023, 18.456], [8.144, 0.84, 15.956], [7.38, 1.877, 20.42], [7.475, 3.302, 18.288], [3.837, 0.83, 23.992], [2.087, 8.571, 22.23], [1.767, 6.808, 18.208], [5.587, 6.047, 22.036], [2.084, 5.706, 19.95], [3.836, 2.206, 22.522], [9.086, 3.316, 22.233], [5.586, 4.79, 23.618], [7.333, 3.64, 24.047], [3.835, 7.457, 22.519], [0.302, 3.224, 18.872], [7.335, 8.888, 24.044], [3.964, 8.544, 18.633], [0.134, 8.202, 16.648], [0.338, 3.637, 24.047], [9.052, 7.246, 18.575], [5.587, 10.039, 23.621], [9.088, 8.567, 22.229], [0.334, 6.078, 23.997], [9.066, 0.632, 19.923], [3.86, 4.658, 20.257], [9.09, 6.04, 22.036], [2.054, 0.428, 19.944], [2.081, 6.045, 22.039], [3.837, 3.64, 24.047], [0.343, 4.644, 20.306], [0.298, 8.426, 18.768], [0.336, 7.451, 22.523], [0.41, 7.169, 20.39], [5.594, 5.856, 19.895], [3.765, 7.222, 20.219], [0.337, 8.887, 24.049], [7.336, 6.081, 23.989], [5.689, 2.078, 18.515], [2.086, 4.789, 23.62], [7.335, 2.203, 22.523], [9.274, 9.839, 18.235], [2.13, 9.462, 18.405], [0.337, 2.202, 22.521], [5.586, 3.322, 22.227], [3.735, 1.986, 20.225], [0.318, 9.898, 20.214], [3.894, 9.956, 20.136], [5.589, 0.796, 22.04], [9.086, 4.788, 23.621], [0.334, 0.828, 23.993], [0.479, 0.449, 16.235], [3.981, 8.843, 14.734], [9.168, 9.937, 16.174], [5.555, 9.742, 18.264], [5.627, 8.785, 15.224], [3.573, 2.486, 16.987], [3.993, 3.253, 18.716], [1.438, 8.052, 14.291], [7.232, 3.818, 16.512], [9.727, 9.664, 14.279], [3.242, 0.018, 15.475], [7.299, 4.699, 19.836], [3.844, 7.071, 13.69], [5.768, 1.625, 15.472], [3.855, 2.661, 11.367], [3.405, 7.898, 16.395], [9.342, 4.526, 18.294], [2.153, 4.125, 18.515], [8.819, 5.891, 15.868], [2.108, 1.273, 16.364], [5.479, 5.818, 15.936]]}, "run_times": ["melt and quench of 2 cells with the learned potential PET-MAD, 64 runs (164 atoms): 2,657 to 6,683 s each on 4 vCPUs (AMD EPYC, Intel Xeon).", "r²SCAN relaxation, 128 runs (164 atoms): 102 to 1,099 s each on 16 vCPUs (AMD EPYC, Intel Xeon).", "HSE06 single point, 4 runs (164 atoms): 450 to 1,037 s each on 16 vCPUs (AMD EPYC, Intel Xeon)."]}